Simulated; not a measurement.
{"formula": "CaPdIn", "space_group": "Pnma", "property": "dilute substitutional solute", "of": {"solute": "Mn"}, "method": {"name": "r²SCAN supercell, relaxed in a fixed cell and corrected for its strain", "program": "dft", "known_error": "In pure non-magnetic metals, plain r²SCAN missed 22 measured heats of solution by 0.13 eV on average and up to 0.5, 32 changes of volume by 0.6 Å³ and up to 3.8, with transition metals' the worst, and 18 bindings with a vacancy by 0.07 eV and up to 0.2, and all three heats at saturation were 0.3 to 0.7 eV too high; no compound was checked."}, "notes": ["One atom of Mn took the place of one of In or Ca or Pd in a supercell of 48 atoms that repeats every 11.2 Å, and the atoms were relaxed in the fixed cell. Each of three unlike sites was calculated."], "structure": {"cell": {"a": 7.318, "b": 4.395, "c": 8.444}, "sites": [["Ca", "4c", 0.0323, 0.25, 0.1786], ["Pd", "4c", 0.2697, 0.25, 0.8736], ["In", "4c", 0.1469, 0.25, 0.5623]], "relaxed_in": "r²SCAN", "starting_structure": "a calculated one from the Materials Project"}, "values": {"replaces": "In", "heat_of_solution_from_its_element_eV": 0.3, "chemical_potential_of_the_replaced_atom_for_that_heat_from_its_element_eV": -0.78, "heat_of_solution_at_saturation_eV": 0.3, "change_of_volume_Å3_per_solute_atom": -4.1, "solute_moment_μB": 4.3}, "ground_state": {"method": "r²SCAN", "program": "dft", "energy_above_hull_meV_per_atom": 0, "magnetic_order": "none"}, "notes_on_the_results": {"notes": ["Its heat of solution on In is 0.30 eV, counted from antiferromagnetic δ-Mn (space group Im-3m, lower in r²SCAN than its usual form). That is for the growth of the host that favours the solute most, with a chemical potential, counted from the element at 0 K, of −0.78 eV for In, in equilibrium with solid Ca₂Pd₂In from the Materials Project. The heat would be 0.68 eV on Ca and 0.78 eV on Pd, in the growth that favours each. So those differences needn't be site preferences. The Mn prefers the site of In to that of Pd by 0.48 eV where the host is grown poorest in In or Pd, and the site of In to that of Ca by 0.14 eV where it is poorest in Ca. None of the compounds of Mn that were calculated would form first in that growth, so the heat at saturation is the same. The higher the heat at saturation, the less dissolves.", "With the Mn on In, relaxing moves the nearest atoms: 4 Pd by 0.07 Å inwards on average; 2 In by 0.03 Å inwards. The Mn ends 0.10 Å off the site, and as nearest neighbours has 4 Pd at 2.68 to 2.74 Å and 2 In at 3.16 Å. By the cell's stress and the host's bulk modulus, each atom of Mn would shrink the crystal by 4.1 Å³, or 18% of a mean atom's volume. The Mn has a moment of 4.27 μB. A real solute's may fluctuate or be screened, which this calculation can't show, and its size and heat depend on it. The cell has a net moment of 4.61 μB, along the solute's.", "On Ca the Mn would change the volume by −11.7 Å³, has a moment of 4.53 μB, and has 5 Pd at 2.98 to 3.00 Å and 6 In at 3.31 to 3.49 Å. On Pd it would change the volume by +5.9 Å³, has a moment of 4.09 μB, and has 4 In at 2.79 Å and 5 Ca at 3.17 to 3.25 Å.", "No site between the atoms was calculated. Each cell was relaxed again after the Mn had been pushed 0.3 Å off its place, so that no symmetry could hold it. That gained no more than 0.02 eV. A lower form may still have been missed. Zero-point motion and the entropy of vibrations are left out."]}, "run_times": {"this_property": ["Choice of a supercell: 2 s on 16 vCPUs (AMD EPYC).", "r²SCAN single point, 9 runs: from 18 s (12 atoms, 512 k-points) to 6.5 min (48 atoms, 128 k-points, spin-polarised) on 16 vCPUs (AMD EPYC), summing to 21 min.", "r²SCAN relaxation in a fixed cell, 12 runs (48 atoms, 16 k-points): from 35 s (3 steps) to 3.6 min (spin-polarised, 4 steps) on 16 vCPUs (AMD EPYC), summing to 20 min.", "Together these used 11 vCPU-hours.", "Its runs, timed or not, include those on the perfect crystal, but not any shared ones behind its elements' energies and its competing phases."]}}